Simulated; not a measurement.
{"formula": "NaNi2H3S2O10", "space_group": "C2/m", "property": "band gap", "method": {"name": "HSE06, without phonons or spin–orbit coupling", "program": "dft", "known_error": "In our tests on 44 magnetic insulators of 3d metals, HSE06 missed the measured gap, mostly an edge of absorption, by 0.7 eV on average, and was usually too wide."}, "notes": ["The least direct gap is taken within one spin.", "Excitations within a partly filled d shell can absorb light far below this gap.", "Coordinates of k are in the reciprocal axes of the conventional cell.", "The remaining notes are on the crystal's structure and ground state.", "r²SCAN+U can choose the wrong magnetic order, or give one to a crystal that really has none."], "caution": "The crystal's structure or ground state is in some doubt; see the notes after the results.", "values": {"band_gap_eV": 5.1, "gap_type": "between opposite spins", "valence_top_at": "zone-boundary point k = (0, 0, 0.5)", "conduction_bottom_at": "zone-boundary point k = (1, 0, 0)", "least_direct_gap_eV": 5.59, "least_direct_gap_at": "zone-boundary point k = (1, 0, −0.5)", "sizes_of_the_largest_moments_within_atomic_spheres_μB": {"Ni": 1.72}}, "structure": {"cell": {"a": 8.59, "b": 6.171, "c": 7.33, "beta": 114.88}, "sites": [["Na", "2a", 0, 0, 0], ["Ni", "4f", 0.25, 0.25, 0.5], ["H", "2c", 0, 0, 0.5], ["H", "4i", 0.1904, 0, 0.7316], ["S", "4i", 0.4085, 0, 0.2078], ["O", "4i", 0.1528, 0, 0.5863], ["O", "4i", 0.2798, 0, 1.0011], ["O", "4i", 0.3138, 0, 0.3428], ["O", "8j", 0.0165, 0.3024, 0.2516]], "relaxed_in": "r²SCAN+U (U = 2.4 eV on Ni)", "starting_structure": "a calculated one from the Materials Project"}, "ground_state": {"method": "r²SCAN+U", "program": "dft", "energy_above_hull_meV_per_atom": 0, "band_gap_eV": 3.8, "magnetic_order": "ferromagnetic", "kind_of_order_is_decided_in_this_method": false}, "notes_on_the_results": {"notes": ["The valence top is in the majority spin, and the conduction bottom in the other.", "The remaining notes are on the crystal's structure and ground state.", "The magnetic order is undecided, since the lowest states are too close to rank with confidence.", "The gap depends on the order: in r²SCAN+U and on the same k-points, another state, with opposed spins and no net moment, has a gap that is 0.17 eV wider."]}, "run_times": {"this_property": ["HSE06 single point with band energies (18 atoms, 45 k-points, bands at 6 k-points, spin-polarised): 28 s on 16 vCPUs (AMD EPYC)."]}}